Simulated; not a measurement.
{"property": "adsorption energy", "adsorbate": "O2", "adsorbate_name": "oxygen", "adsorbate_formula": "O2", "surface": "bare Ag(111)", "series": ["Adsorption of oxidants on bare Ag(111), changing the oxidant", "Adsorption of O2 on the close-packed faces of bare metals, changing the metal"], "definition": "The energy of the slab with one adsorbate, less those of the relaxed clean slab and the free adsorbate, so that a negative one means binding. It has no zero-point, thermal or spin–orbit term.", "method": "Plane-wave PAW DFT, with a dipole correction and Gaussian smearing of 0.2 eV, extrapolated to none. r²SCAN+rVV10 relaxed the slabs at a cutoff of 570 eV with a shifted 2×2 mesh, and their energies are single points with a shifted 4×4 mesh. rev-vdW-DF2, vdW-DF2 and RPBE each relaxed the lowest structure and its references again, with no search of its own (so a looser form may be lower in it) and with the slab scaled to its own lattice, at 510 eV (570 for vdW-DF2). The free adsorbate is in a box, at Γ with 0.01 eV of smearing. The DFT code's cutoffs are the middle of a smooth edge, and its single points have its search for lower electronic states. Its runs with the adsorbate are spin-polarised, with a free moment.", "slab": "The slab was cut from the bulk crystal, with 4 atomic layers. The lowest 2 are held at the bulk's places. Its cell has 64 Ag, and one adsorbate on one side, which is 0.87 per nm².", "search": "The learned potential PET-MAD with D3 and another learned potential proposed poses from 208 starts and 24 further moves. DFT took a few steps in 11 trials, and went on to relax 5. The search was for the whole molecule, and didn't look for its reactions, whose products may lie much lower. Starts were put in contact, so a barrier may lie between the gas and a structure here.", "known_errors": "Against 21 measured energies of atoms, CH₃, CO and NO on late transition metals, most at a higher coverage than ours, r²SCAN+rVV10 failed our check. It missed them by 0.55 eV on average (23% of their mean), always binding too strongly, and changes between like cases by 0.14 eV (38%). The other methods' errors in the energies were 20% in rev-vdW-DF2, 8% in vdW-DF2 and 8% in RPBE. For CO and NO alone r²SCAN+rVV10's error was 51%, and it put CO on another site on 4 of 5 metals where it is measured on top. Against the RPA on its own structures, on Cu, Ru, Mo and TiN, r²SCAN+rVV10 bound molecules more strongly by 0.42 eV on average (44%, in 38 cases), and atoms and radicals by 0.45 eV (12%, in 17). rev-vdW-DF2 did so by 21% and 13%. In 70 random cases, two searches that were at least as thorough as this one differed by over 0.05 eV in five (by up to 1.2 eV, or about 50%), and in a sixth only one of them found a minimum with the molecule whole. So a lower structure is missed in a few per cent or more. In 25 cases, 1.3 to 2 times the area moved the energy by 0.02 eV on average (1%), and 0.19 at most. On ten metallic faces two more held layers moved CO's and O's energies by 0.06 eV on average (2%), and by 0.13 at most.", "adsorption_energy_eV": {"r²SCAN+rVV10": -0.25, "rev-vdW-DF2": -0.22, "vdW-DF2": -0.31, "RPBE": -0.02}, "agreement": "The 4 functionals agree on the sign. They span 0.29 eV, or 116% of r²SCAN+rVV10's value.", "in_r²SCAN+rVV10": {"geometry": {"about": "A bond here is a distance within 0.4 Å of the sum of two covalent radii, or 0.3 Å with H.", "binding": "2 of its O are each bonded to 1 Ag of the surface.", "bonds_to_the_surface": {"adsorbate O to surface Ag": {"ang": [2.34, 2.34], "bond_index_ICOBI": [0.14, 0.14]}}, "height_of_its_lowest_O_over_the_outermost_Ag_ang": 2.2, "its_most_changed_bonds_free_and_adsorbed_ang": {"O–O": [[1.205, 1.284]]}, "largest_move_in_the_slab_but_for_H_ang": {"Ag": 0.05}, "shortest_distance_to_its_periodic_images_ang": 10.25}, "parts_of_the_energy_eV": {"straining_the_slab": 0.03, "straining_the_adsorbate": 0.2, "joining_the_two_in_those_shapes": -0.48}, "rVV10's_term_within_the_whole_eV": -0.15, "bader_charges_e": {"net_on_the_adsorbate's_atoms": -0.49, "at_its_closest_bonds_before_and_after": {"adsorbate O": [0.0, -0.24], "surface Ag": [-0.02, 0.12]}}, "dipole_of_the_free_adsorbate_debye": 0.0, "work_function_clean_and_covered_eV": [4.51, 4.86], "d_band_centre_of_the_clean_site_from_the_fermi_level_eV": {"Ag": -4.39}, "moments_muB": {"free_adsorbate": 2.0, "clean_slab": 0.0, "slab_with_the_adsorbate": 1.25, "of_which_on_the_adsorbate_by_hirshfeld": 1.26}, "vibrations": {"about": "Harmonic and unscaled. The slab is fixed. Modes against the surface are rough, and those under 100 cm⁻¹ aren't listed.", "free_per_cm": [1627], "adsorbed_per_cm": [1132, 292, 161], "change_of_zero_point_energy_on_adsorption_eV": 0.01}, "structure": {"about": "In Å, from the slab's nearest atom, with z along the outward normal.", "cell_ang": [[11.53, 0.0, 0.0], [-5.765, 9.985, 0.0], [0.0, 0.0, 24.0]], "adsorbate": ["O -1.12 -1.81 2.18", "O -0.48 -0.70 2.18"], "nearest_atoms_of_the_slab": ["Ag 0.00 0.00 0.00", "Ag -1.49 -2.58 0.00", "Ag -2.94 -0.02 -0.04", "Ag 1.45 -2.55 -0.04", "Ag -4.37 -2.54 -0.02", "Ag -1.47 2.48 -0.02", "Ag -0.02 -5.05 -0.03", "Ag 2.87 -0.04 -0.03", "Ag -2.92 -5.05 -0.02", "Ag 1.42 2.47 -0.02"]}}, "as_the_other_functionals_relaxed_it": {"rev-vdW-DF2": {"lattice_longer_by_percent": 0.8, "bond_from_its_O_to_Ag_ang": 2.37}, "vdW-DF2": {"lattice_longer_by_percent": 6.2, "bond_from_its_O_to_Ag_ang": 2.44}, "RPBE": {"lattice_longer_by_percent": 3.3, "binding": "No atom of it is within bonding distance of the surface, and it has no ordinary hydrogen bond.", "distance_from_its_O_to_Ag_ang": 4.36}}, "orbital_levels_from_the_vacuum_eV": {"about": "An empty level within 1.2 eV of the vacuum is left out.", "r²SCAN+rVV10": {"free_adsorbate": {"highest_filled": -7.38, "lowest_empty": -3.94}}}, "runs_below": "They are those on the slab with its adsorbate, and any that ran out of memory. The references' had like inputs, and are left out with their warnings. The first steps were stopped after six on purpose, which the DFT code can call a failure.", "run_times": ["relaxations with a learned potential, and not DFT (66 atoms): 14 s on one shared H100.", "search for poses with the learned potential PET-MAD-S 1.6.0 and D3 (66 atoms): 393 s on 16 vCPUs (AMD EPYC).", "r²SCAN+rVV10 first steps from several poses in the DFT code, 3 runs (66 atoms): 1,482 to 2,564 s each on 8 vCPUs (AMD EPYC, Intel Xeon).", "r²SCAN+rVV10 relaxation, 5 runs (66 atoms): 228 to 882 s each on 8 vCPUs (AMD EPYC, Intel Xeon).", "run in the DFT code that needed more memory: 570 s on 8 vCPUs (AMD EPYC).", "r²SCAN+rVV10 forces at displaced structures, for vibrations, in the DFT code (66 atoms): 1,786 s on 16 vCPUs (Intel Xeon).", "r²SCAN+rVV10 single point (66 atoms): 606 s on 32 vCPUs (AMD EPYC).", "rev-vdW-DF2 relaxation (66 atoms): 715 s on 8 vCPUs (Intel Xeon).", "rev-vdW-DF2 single point (66 atoms): 226 s on 32 vCPUs (AMD EPYC).", "vdW-DF2 relaxation (66 atoms): 372 s on 8 vCPUs (AMD EPYC).", "vdW-DF2 single point (66 atoms): 760 s on 32 vCPUs (Intel Xeon).", "RPBE relaxation (66 atoms): 727 s on 8 vCPUs (AMD EPYC).", "RPBE single point (66 atoms): 1,185 s on 32 vCPUs (Intel Xeon)."]}